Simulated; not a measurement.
{"formula": "Ag2ScF6", "space_group": "Pnnm", "property": "band gap", "method": {"name": "HSE06, without phonons or spin–orbit coupling", "program": "dft", "known_error": "We have no test on such magnets, and in our tests on 44 magnetic insulators of 3d metals HSE06 missed the measured gap by 0.7 eV on average."}, "notes": ["The remaining notes are on the crystal's structure and ground state.", "Without a U, r²SCAN can turn an insulating oxide or halide with moments into a metal.", "r²SCAN can give a metal moments that are too large, or that the real one lacks, and can choose the wrong order."], "caution": "The crystal's structure or ground state is in some doubt; see the notes after the results.", "values": {"band_gap_eV": 0.41, "gap_type": "direct", "valence_top_at": "Γ", "conduction_bottom_at": "Γ", "least_direct_gap_eV": 0.41, "sizes_of_the_largest_moments_within_atomic_spheres_μB": {"Ag": 0.34}}, "structure": {"cell": {"a": 5.149, "b": 5.91, "c": 9.569}, "sites": [["Ag", "4e", 0, 0, 0.1896], ["Sc", "2c", 0, 0.5, 0], ["F", "4g", 0.1676, 0.1843, 0], ["F", "8h", 0.2309, 0.6268, 0.1505]], "relaxed_in": "r²SCAN", "starting_structure": "a calculated one from the Alexandria database"}, "ground_state": {"method": "r²SCAN", "program": "dft", "energy_above_hull_meV_per_atom": 69, "band_gap_eV": 0.0, "magnetic_order": "ferromagnetic", "kind_of_order_is_decided_in_this_method": false}, "notes_on_the_results": {"notes": ["Both edges belong to the minority spin.", "The remaining notes are on the crystal's structure and ground state.", "The magnetic order is undecided, since the lowest states are too close to rank with confidence."]}, "run_times": {"this_property": ["HSE06 single point with band energies, 2 runs (18 atoms, 64 k-points, spin-polarised): 73 s (bands at 2 k-points) and 86 s (bands at 4 k-points) on 16 vCPUs (AMD EPYC).", "HSE06 single point with band energies (18 atoms, 64 k-points, bands at 2 k-points, spin-polarised): 48 s on 32 vCPUs (AMD EPYC).", "PBEsol+U single point, 2 runs (18 atoms, 8 k-points, spin-polarised): 9 s each on 4 vCPUs (AMD EPYC).", "PBEsol+U search for the lowest filling of the orbitals (18 atoms, 8 k-points, spin-polarised, light settings): 42 s on 4 vCPUs (AMD EPYC).", "Together these used 72 vCPU-minutes."]}}